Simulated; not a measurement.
{"step": "cyclo[C(CH2CH3)CH2CH2CH2CH2]* → cyclo[C(CH2CH3)CH2CH2CH2CH]* + H*", "face": "Ru(0001)", "about": "Part of a network of reactions for the thermal atomic layer deposition of Ru on itself. The slab was cut from the crystal at rev-vdW-DF2's lattice (a = 2.711, c = 4.276 Å), and is 6.4 Å thick, with its lowest 50% of atoms held. In rev-vdW-DF2's tests of this slab with Cl, CO and an adatom, a finer k-mesh than the energies' moved an energy of adsorption by up to 0.01 eV (0.5%), a wider cell (where the site was the same) by 0.01 eV (0.6%), and more held layers by 0.07 eV (3.3%), where the percentages are of those energies' mean size.", "method": "Plane-wave PAW DFT in our DFT code. rev-vdW-DF2 made the structures and vibrations, from starts that learned potentials proposed, and r²SCAN+rVV10, optB88-vdW and RPBE are single points on those structures. optB88-vdW is close kin to rev-vdW-DF2, so their agreement shows little, and RPBE has no dispersion, so it binds large fragments too weakly. A star marks what is adsorbed. Each fragment is alone in its cell on a clean face, where a film that grows is crowded and rough. Energies are electronic, with no zero-point energy unless they say so. The slab is Ru64, with its lowest 32 atoms held, in a cell of 1.02 nm² by 25 Å, with a dipole correction. Its k-mesh is 2×2 shifted for structures and 3×3 shifted for energies, which are extrapolated from a Gaussian smearing of 0.2 eV. Each energy had a search for lower electronic states. rev-vdW-DF2's also tested for a magnet, and the other methods have spin only where it found one. Wavenumbers are with the slab held still, so by the reduced mass the stretch of a bond to one of its atoms is too low, by up to about half where that atom is much the lighter. Reactants and products are each at their lowest found, and apart, from runs that aren't among those timed here. Atoms count as bonded within 1.22 times the sum of their covalent radii plus 0.1 Å, and hollows of different stacking aren't told apart.", "search": "The learned potential PET-MAD began 18 scans and 40 guesses with the bonds half made, and refined the lowest, which it also tried at 24 other places. Another learned potential climbed from 32 copies of the lowest tops. DFT tried 3 of the lowest paths, and a lower one may exist. Moves between sites and conformers are taken to be faster than the step. One calculator jumped between all these structures, which is the likely cause of any warning on its trajectory's energy.", "known_errors": ["Against 15 barriers of small molecules on Ru, Rh, Ir and NiAl, derived from measurements (three are those of functionals that match molecular beams, one of them RPBE), the mean absolute error was 0.41 eV (46% of the mean size) in rev-vdW-DF2, 0.50 (55%) in r²SCAN+rVV10, 0.35 (39%) in optB88-vdW and 0.16 (18%) in RPBE. On average rev-vdW-DF2 put the 7 from the gas 0.56 eV (77%) too low, the 5 splittings on the surface 0.29 eV (31%) too low and the 3 recombinations 0.28 eV (22%) too high. In rev-vdW-DF2, 29 differences between them of over 0.2 eV (0.87 on average) were 58% off, and 86% had the right sign. So rev-vdW-DF2 missed our pass mark (0.2 eV and 25%, with differences under 50% off and 85% right in sign). RPBE met it. Trends between faces are barely tested. No measured case had a halogen, a precursor or a large ligand, or was on Mo or a silicide.", "A random 162 steps were searched again on PET-MAD alone, about three times as hard and from another seed. In rev-vdW-DF2 its top was over 0.1 eV lower (about 14% of a typical barrier) in 24, and that much higher in 11. Only 10 of the lower ones were converged saddles that lead to the products, and those were at most 0.5 eV lower.", "As a test of the program alone, VASP made r²SCAN+rVV10 single points on the same structures for 1099 steps of smaller fragments without spin. Its barriers differed from our DFT code's by a mean 0.004 eV (0.6% of their mean size), and by at most 0.03."], "outcome": "The top is a saddle that was converged on DFT's forces, with a negative curvature along its mode. DFT relaxations from its two sides gave the structures before and after it. Those could stop at 0.05 eV/Å, so either may be a shelf and no true minimum. The saddle's mode hardly changes the reacting C–H distance, so it's mainly another motion, such as a turn, a slide or an approach to the slab.", "top_above_the_reactants_eV": {"rev-vdW-DF2": 0.21, "r²SCAN+rVV10": 0.21, "optB88-vdW": 0.22, "RPBE": 0.13, "range": "0.09 eV, 47% of their mean size (0.01 eV without RPBE)"}, "reaction_energy_eV": {"rev-vdW-DF2": -0.8, "r²SCAN+rVV10": -0.9, "optB88-vdW": -0.65, "RPBE": -0.7, "range": "0.25 eV, 33% of their mean size (0.25 eV without RPBE)", "signs": "agree"}, "rates": {"about": "By transition-state theory, at kT/h over the highest in free energy of the top and the two sides, with no tunnelling, diffusion or count of equivalent paths. Where two fragments meet, a constant is per site, and is to be multiplied by both coverages. The adsorbate's atoms vibrate harmonically on a rigid slab, with imaginary modes and those under 50 cm⁻¹ raised to that, which understates the entropy of what is loosely bound.", "°C": [200, 300, 400], "forward": {"rev-vdW-DF2_zero_point_change_to_the_top_eV": -0.02, "rev-vdW-DF2_prefactor_over_the_top_at_300_°C_per_s": "7.7e+12", "log10_rate_constant_per_s": {"rev-vdW-DF2": [10.9, 11.3, 11.5], "r²SCAN+rVV10": [10.9, 11.2, 11.5], "optB88-vdW": [10.7, 11.1, 11.4], "RPBE": [11.7, 12.0, 12.1], "range": [1.0, 0.9, 0.7], "range_without_RPBE": [0.2, 0.2, 0.1]}}, "backward": {"rev-vdW-DF2_zero_point_change_to_the_top_eV": 0.09, "rev-vdW-DF2_prefactor_over_the_top_at_300_°C_per_s": "9.1e+12", "log10_rate_constant_per_s": {"rev-vdW-DF2": [1.2, 3.3, 4.7], "r²SCAN+rVV10": [0.1, 2.4, 4.0], "optB88-vdW": [2.6, 4.4, 5.7], "RPBE": [3.2, 4.9, 6.1], "range": [3.1, 2.5, 2.1], "range_without_RPBE": [2.5, 2.0, 1.7]}}}, "in_rev-vdW-DF2": {"apart": {"cyclo[C(CH2CH3)CH2CH2CH2CH2]*": "C to 1 Ru", "cyclo[C(CH2CH3)CH2CH2CH2CH]*": "H to 1 Ru (×2); C to 1 Ru; C to 2 Ru", "H*": "H to 3 Ru"}, "along_the_path": {"before": {"eV_against_the_top_on_the_structures_mesh": -0.17, "parting_C9–H10_Å": 1.14, "bonded": "C to 1 Ru; H to 1 Ru"}, "top": {"eV_against_the_top_on_the_structures_mesh": 0.0, "parting_C9–H10_Å": 1.16, "bonded": "C to 1 Ru"}, "after": {"eV_against_the_top_on_the_structures_mesh": -0.35, "parting_C9–H10_Å": 2.13, "bonded": "H to 1 Ru; C to 1 Ru (×2); H to 3 Ru"}}, "at_the_top": {"bonds_to_the_slab_Å": {"C8–Ru(s)": [2.17]}, "own_bonds_Å": {"C1–C5": 1.54, "C5–C8": 1.52, "C8–C9": 1.52, "C9–H10": 1.16, "C9–C12": 1.54, "C12–C15": 1.53, "C8–C18": 1.54, "C15–C18": 1.53}, "bader_charge_e": -0.12, "bader_charges_e": {"C1": 0.02, "C5": 0.03, "C8": -0.13, "C9": -0.04, "C12": 0.04, "C15": 0.03, "C18": 0.01}, "work_function_eV": {"clean": 5.3, "with_it": 4.01}, "d_band_centre_of_the_bonded_atoms_when_clean_eV": -1.46, "largest_move_of_a_slab_atom_Å": 0.18, "wavenumbers_cm-1": "103i 39 65 69 113 147 173 195 222 264 325 353 496 537 591 676 770 793 815 834 899 911 923 969 982 1002 1014 1065 1094 1125 1136 1149 1186 1206 1241 1267 1276 1290 1302 1323 1339 1353 1388 1419 1428 1436 1448 2146 2559 2566 2626 2806 2916 2928 2942 2967 2988 2995 3006 3018", "structure_Å": "C1 0.00 0.00 4.12; H2 0.81 -0.72 4.29; H3 0.34 0.98 4.49; H4 -0.87 -0.32 4.72; C5 -0.36 0.04 2.63; H6 -0.51 -1.01 2.29; H7 0.57 0.41 2.10; C8 -1.57 0.87 2.24; C9 -2.92 0.29 2.67; H10 -3.60 0.07 1.75; H11 -2.83 -0.71 3.13; C12 -3.62 1.35 3.52; H13 -4.72 1.33 3.43; H14 -3.36 1.18 4.58; C15 -3.01 2.67 3.05; H16 -3.13 3.51 3.75; H17 -3.55 3.01 2.12; C18 -1.56 2.32 2.74; H19 -0.95 2.40 3.66; H20 -1.07 3.09 2.07; Ru(s) -2.17 0.62 0.16"}}, "run_times": ["a search for a fragment's poses with the learned potential PET-MAD (84 atoms): 351 s on 16 vCPUs (AMD EPYC).", "a search for a step's saddles with the learned potential PET-MAD (84 atoms): 846 s on 16 vCPUs (AMD EPYC).", "rev-vdW-DF2 search for a saddle and its ends in our DFT code, with the learned potential PET-MAD choosing the steps, 2 runs (84 atoms): 120 to 2,824 s each on 16 vCPUs (AMD EPYC).", "rev-vdW-DF2 relaxation of a slab in our DFT code (64 atoms): 29 s on 16 vCPUs (AMD EPYC).", "rev-vdW-DF2 single point on a slab in our DFT code, with a search for lower electronic states, 3 runs (64 to 84 atoms): 18 to 319 s each on 16 vCPUs (AMD EPYC).", "r²SCAN+rVV10 single point on a slab in our DFT code, with a search for lower electronic states, 2 runs (64 to 84 atoms): 115 to 132 s each on 16 vCPUs (AMD EPYC).", "optB88-vdW single point on a slab in our DFT code, with a search for lower electronic states, 2 runs (64 to 84 atoms): 35 to 56 s each on 16 vCPUs (AMD EPYC).", "RPBE single point on a slab in our DFT code, with a search for lower electronic states, 2 runs (64 to 84 atoms): 31 to 44 s each on 16 vCPUs (AMD EPYC).", "searches for saddles and their ends with a learned potential, and not DFT (84 atoms): 24 s on one shared H100.", "rev-vdW-DF2 force constants of an adsorbate by finite differences in our DFT code, 4 runs (84 atoms): 405 to 543 s each on 16 vCPUs (AMD EPYC)."]}